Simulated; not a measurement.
{"formula": "AgZnPS4", "space_group": "Pna2_1", "property": "point defect", "of": {"defect": "Zn on Ag's site"}, "method": {"name": "HSE06 supercell at one k-point, with the atoms held where r²SCAN left them after a search in PBEsol, and corrected for its size", "program": "VASP 6.6.1, with our DFT code for the band gap and the permittivities, and pydefect 0.10.1 for the correction"}, "notes": ["Charges from +1 to −3 were calculated, in a supercell of 56 atoms whose images lie 9.8 Å apart. There, at one mean-value k-point, away from Γ, VASP relaxed 19 defect structures with PBEsol, and then, with r²SCAN, the best at each charge that the defect held. A relaxation stops, often at its first step in the second functional, once it is predicted to gain under 4 meV more in the first or 8 meV in the second, and that gain is counted. One that runs out of steps may have up to 50 meV left. The size correction (after Kumagai and Oba) uses a static permittivity of 8.4 to 8.7 by axis.", "Only the nearest neighbours are listed, so longer bonds may be left out.", "The remaining notes are on the crystal's structure and ground state.", "r²SCAN puts Cu's and Ag's filled d levels too high, so such a compound's gap is typically 0.6 to 1.1 eV too narrow, and can close."], "caution": "Some of these results are doubtful; see the notes after them.", "structure": {"cell": {"a": 12.589, "b": 7.609, "c": 6.117}, "sites": [["Ag", "4a", 0.0731, 0.2195, 0], ["Zn", "4a", 0.1589, 0.4846, 0.4966], ["P", "4a", 0.0952, 0.7314, 0.9945], ["S", "4a", 0.0624, 0.2326, 0.4133], ["S", "4a", 0.113, 0.7482, 0.3295], ["S", "4a", 0.168, 0.9465, 0.8549], ["S", "4a", 0.1696, 0.5099, 0.881]], "relaxed_in": "r²SCAN", "starting_structure": "a measured one from the Crystallography Open Database"}, "values": {"host_band_gap_eV": 3.4, "stable_charges": [1, -1, -3], "transition_levels": [{"charges": "+1/-1", "above_valence_band_eV": 2.53, "below_conduction_band_eV": 0.86}, {"charges": "-1/-3", "above_valence_band_eV": 3.32, "below_conduction_band_eV": 0.07}]}, "ground_state": {"method": "r²SCAN", "program": "our DFT code", "energy_above_hull_meV_per_atom": 0, "magnetic_order": "none"}, "notes_on_the_results": {"notes": ["VASP then ran HSE06 on five of the defect's structures and on the perfect cell, with the atoms held. Those are the states that were stable in r²SCAN or might become so, and the hybrid hasn't tested any other charge. The valence-band top is the perfect cell's highest level, moved by r²SCAN's step from its k-point to the true top, and the gap of 3.4 eV is HSE06's by our DFT code.", "As the Fermi level rises through the gap, the defect's charge goes from +1 to −1, then −3. (+1/−1) lies 2.53 eV above the valence-band top and 0.86 eV below the conduction-band bottom. It takes more than one electron at once (negative U), and there the charge 0 lies 0.17 eV higher. (−1/−3) lies 3.32 eV above the valence-band top and 0.07 eV below the conduction-band bottom. It takes more than one electron at once (negative U), and there the charge −2 lies 0.16 eV higher.", "Counting from the valence-band top, the study from r²SCAN's energies, in the same gap, has (+1/−1) at 2.43 eV; (−1/−3) at 3.19 eV.", "At a charge of +1, it has 4 S at 2.37 to 2.45 Å, where Ag had 4 S at 2.53 to 2.62 Å. At a charge of −1, it has 4 S at 2.16 to 2.64 Å, where Ag had 4 S at 2.53 to 2.62 Å, and one S atom has moved 0.9 Å off its site. At a charge of −3, it has 4 S at 2.19 to 2.62 Å, where Ag had 4 S at 2.53 to 2.62 Å, and lies 0.6 Å off the site, and 2 S atoms have moved 0.8 to 0.9 Å off their sites.", "That near the conduction-band bottom, and at so high a charge, (−1/−3) may not lie in the gap at all, given the error of the correction for the cell's size.", "In the study in r²SCAN, the last electron at a charge of −3 is bound hardly more deeply, if at all, than one that traps itself in the perfect crystal, which gains 0.32 eV with its self-interaction avoided. So it may belong or pass to the host, and that charge may not be stable. HSE06 often makes so wide a gap too narrow, by a few tenths of an eV or, in the widest, by over 2 eV, so levels may lie further from one edge or both than is given, and one just inside the true gap may be missed."], "on_the_method": {"known_error": "This sort of defect wasn't checked systematically, but donors' levels deeper than 0.1 eV were 0.3 eV from measured ones on average, and anion vacancies' 0.5 eV."}}, "run_times": {"this_property": ["Our DFT code, r²SCAN single point (28 atoms, 18 k-points): 26 s on 4 vCPUs (AMD EPYC).", "Our DFT code, HSE06 single point with band energies (28 atoms, 18 k-points, bands at 5 k-points): 3.5 min on 32 vCPUs (AMD EPYC).", "Our DFT code, r²SCAN single point with band energies (28 atoms, 32 k-points, bands at 4 k-points): 37 s on 4 vCPUs (AMD EPYC).", "Our DFT code, r²SCAN DFPT Γ-point phonons, permittivity and Born charges with their ground state (28 atoms, 36 k-points, further k-points of its own for the field's response): 5.1 min on 16 vCPUs (AMD EPYC).", "pydefect, finite-size charge corrections, 24 runs: 2 to 3 s each on 4 vCPUs (Intel Xeon), summing to 51 s.", "Its runs, timed or not, include those on the perfect crystal, and the semilocal search for the defect's structures."]}}